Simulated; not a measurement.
{"formula": "SmRu2", "space_group": "P6_3/mmc", "property": "magnetic moments under pressure", "method": {"name": "r²SCAN, from cells of slightly less and more volume with the shape and atoms relaxed, at 0 K", "program": "our DFT code", "known_error": "In our tests of r²SCAN on three strongly magnetic metals, the net moment's fall with pressure was within 12% of the measured one in two of them, but three times too small in YFe₂, and in 29 crystals whose d ln m/d ln V was 1 or more, another meta-GGA found no magnetic order in half, and typically differed by a factor of two in the rest; none of those tests used our PAW files with 4f in the core."}, "notes": ["The remaining notes are on the crystal's structure and ground state.", "Sm is calculated as trivalent, with its 4f electrons held in the core, so their moment and levels are left out. Its PAW file is pslibrary's, regenerated with an added f projector that was set by agreement with VASP."], "caution": "The crystal's structure or ground state is in some doubt; see the notes after the results.", "structure": {"cell": {"a": 5.261, "c": 9.059}, "sites": [["Sm", "4f", "1/3", "2/3", 0.0668], ["Ru", "2a", 0, 0, 0], ["Ru", "6h", 0.8306, 0.6612, 0.25]], "relaxed_in": "r²SCAN", "starting_structure": "a calculated one from the Materials Project"}, "values": {"log_moment_slope_with_log_volume": null, "hydrostatic_bulk_modulus_GPa": 156}, "ground_state": {"method": "r²SCAN", "program": "our DFT code", "energy_above_hull_meV_per_atom": 0, "magnetic_order_without_4f_moments": "antiferromagnetic", "kind_of_order_is_decided_in_this_method": false}, "notes_on_the_results": {"notes": ["With 2% less and more volume (steps of 0.02 in ln V), and the shape and atoms relaxed, in the same magnetic order, the pressure changes by +3.21 and −3.04 GPa, which is a bulk modulus of 156 GPa. Each 1% of volume changes a by 0.31% and c by 0.39%.", "The moments are lost when squeezed, so no slope is given. From the squeezed cell to the stretched one, the integral of the spin density's size is 0.000, 0.252 and 0.330 μB per atom.", "The remaining notes are on the crystal's structure and ground state.", "Learned potentials relaxed some other structures of this formula and put them higher, and DFT didn't calculate them, so one may still be lower.", "The magnetic order is undecided, since the lowest states are too close to rank with confidence. DFT often gives a metal weak moments, outside its 4f shells, that the real one lacks, so this one's may not be real. In the real crystal, ordered 4f spins can induce such weak moments, and set their order.", "The ground state leaves out spin–orbit coupling, which is strong on Ru, and can change or remove the moments, and with them the order and any gap."]}, "run_times": {"this_property": ["Our DFT code, r²SCAN relaxation in a fixed cell, 9 runs (12 atoms, 600 k-points, spin-polarised): from 33 s (1 step) to 2.1 min (3 steps) on 16 vCPUs (AMD EPYC), summing to 11 min."]}}